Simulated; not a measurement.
{"formula": "CsYTe3O8", "space_group": "R-3", "property": "relaxed structure and ground state", "method": {"name": "PBE", "program": "dft", "in_general": "The crystal is relaxed with density functional theory in a plane-wave PAW code, using PBE, a GGA functional, with spin. DFT starts from a learned potential's guess (PET-MAD or PET-OMat) where that lies near the starting structure, and from the starting structure too where the guess goes far. A few collinear magnetic orders are tried wherever a moment survives, and the relaxation keeps the starting symmetry unless such an order lowers it. All this is at 0 K, for perfectly ordered crystals, without zero-point energy, spin–orbit coupling, a Hubbard U or long-range dispersion forces."}, "structure": {"cell": {"a": 7.461, "c": 29.571}, "sites": [["Cs", "6c", 0, 0, 0.1427], ["Y", "3a", 0, 0, 0], ["Y", "3b", 0, 0, 0.5], ["Te", "18f", 0.0006, 0.4899, 0.9392], ["O", "6c", 0, 0, 0.2605], ["O", "6c", 0, 0, 0.3828], ["O", "18f", 0.009, 0.2462, 0.9523], ["O", "18f", 0.0435, 0.5412, 0.1234]], "relaxed_in": "PBE", "starting_structure": "a measured one from the Crystallography Open Database", "before_relaxation": {"space_group": "R-3", "cell": {"a": 7.377, "c": 28.933}, "sites": [["Cs", "6c", 0, 0, 0.1426], ["Y", "3a", 0, 0, 0], ["Y", "3b", 0, 0, 0.5], ["Te", "18f", 0.0017, 0.4951, 0.94], ["O", "6c", 0, 0, 0.2593], ["O", "6c", 0, 0, 0.3819], ["O", "18f", 0.0063, 0.2477, 0.9513], ["O", "18f", 0.0424, 0.5274, 0.1228]]}}, "values": {"volume_Å3_per_atom": 18.28, "density_g_per_cm3": 5.12, "formation_energy_eV_per_atom": -1.675, "band_gap_eV": 3.43, "least_direct_gap_eV": 3.48, "magnetic_order": "none"}, "measured": ["Measured at 298 K: a = 7.377 Å and c = 28.933 Å (Kim et al., Inorganic Chemistry, 2014; COD 4341956). The relaxed volume is 4.5% larger. In the measured cell, the relaxed fractional coordinates put every atom within 0.10 Å of its measured place."], "notes_on_the_results": {"notes": ["Relaxed CsYTe₃O₈: space group R-3, 26 atoms in the primitive cell, 18.28 Å³ per atom, 5.12 g/cm³", "Neighbours: Cs has 13 O at 3.15 to 3.93 Å. Y1 and Y2 have 6 O at 2.27 to 2.29 Å [YO₆ octahedron, angles 86 to 94°]. Te has 4 O (1 at 1.88, 1 at 1.89 and 2 at 2.18 Å, the nearest two 100° apart). O1 has 3 Te at 2.18 Å and 1 Cs at 3.48 Å. O2 has 3 Te at 2.18 Å. O3 has 1 Te at 1.89 Å, 1 Y at 2.29 Å and 1 Cs at 3.34 Å. O4 has 1 Te at 1.88 Å, 1 Y at 2.27 Å and 3 Cs (1 at 3.15, 1 at 3.64 and 1 at 3.93 Å). The shortest Cs–Te distance is 4.38 Å.", "Formation energy: −1.675 eV per atom, from bcc Cs (space group Im-3m), hcp Y (space group P6_3/mmc), trigonal Te (space group P3_121) and O₂ molecules.", "Magnetism: no moments survive from a start with parallel spins.", "Band gap (PBE): 3.43 eV, indirect, from a point near k = (0, 0.36, 0.5) to a point near k = (0.36, 0.25, 0.56). The least direct gap is 3.48 eV, at a point near k = (0.43, −0.14, 0.25). Here k is in the reciprocal axes of the conventional cell."]}, "run_times": {"this_calculation": ["PBE single point, 2 runs (26 atoms): 10 s (25 k-points, spin-polarised) and 11 s (81 k-points) on 4 vCPUs (AMD EPYC).", "PBE relaxation (26 atoms, 25 k-points, 8 steps): 11 s on 16 vCPUs (AMD EPYC).", "PBE single point with band energies, 3 runs (26 atoms, 25 k-points): from 7 s (bands at 30 k-points) to 10 s (bands at 48 k-points) on 16 vCPUs (AMD EPYC), summing to 25 s.", "Together these used 11 vCPU-minutes."]}}